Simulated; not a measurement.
{"formula": "NiPu2O8", "space_group": "C2/m", "property": "altermagnetism and spin splitting", "method": {"name": "r²SCAN+U (U = 2.4 eV on Ni and 1 eV on Pu)", "program": "dft", "known_error": "Its classing of a given order agreed with a second analysis for all 137 antiferromagnets in our tests, so it is as sure as the calculated order and structure."}, "notes": ["These values belong to the calculated collinear order, which may well not be the real one, and another order would have others.", "The values leave out spin–orbit coupling.", "The remaining notes are on the crystal's structure and ground state.", "The moments on plutonium are the spins alone, without the orbital moment, which opposes the spin and is usually as large or larger. The real moments on plutonium, and their order, may be quite different, or they may vanish.", "In our tests on oxides, the gap in r²SCAN with a U missed measured ones by 0.5 eV on average, and was about as often too wide as too narrow.", "With spin–orbit coupling a gap in r²SCAN+U is usually too narrow, so it needn't be nearer the real one than the gap without.", "r²SCAN+U can choose the wrong magnetic order, or give one to a crystal that really has none."], "caution": "The crystal's structure or ground state is in some doubt; see the notes after the results.", "structure": {"cell": {"a": 8.962, "b": 6.442, "c": 4.828, "beta": 101.09}, "sites": [["Ni", "2a", 0, 0, 0], ["Pu", "4i", 0.3478, 0, 0.7319], ["O", "4i", 0.1427, 0, 0.7373], ["O", "4i", 0.435, 0, 0.2263], ["O", "8j", 0.1447, 0.213, 0.2431]], "relaxed_in": "r²SCAN+U (U = 2.4 eV on Ni and 1 eV on Pu)", "starting_structure": "a calculated one from the Alexandria database"}, "values": {"is_altermagnet": false, "largest_spin_moment_within_a_sphere_μB": 1.64}, "ground_state": {"method": "r²SCAN+U", "program": "dft", "energy_above_hull_meV_per_atom": 256, "magnetic_order": "antiferromagnetic", "kind_of_order_is_decided_in_this_method": false}, "notes_on_the_results": {"notes": ["In the calculated order, spins are parallel out to 3.64 Å, and opposed in all of the Pu–Pu pairs at 3.85 Å and in all at 4.12 Å. The real crystal's pattern can be another.", "It isn't an altermagnet, since a translation takes one spin's atoms to the other's, which makes the two spins' bands the same at every k-point. None of the orders that were searched is one.", "The remaining notes are on the crystal's structure and ground state.", "The magnetic order is undecided, since the lowest states are too close to rank with confidence.", "The gap depends on the order: in r²SCAN+U and on the same k-points, another state, with a net moment of 4.0 μB per formula unit, has a gap that is 0.25 eV narrower."]}}